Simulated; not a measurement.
{"formula": "Mn2Pd9Ag", "space_group": "P4/mmm", "property": "magnetocrystalline anisotropy and orbital moments", "method": {"name": "r²SCAN with spin–orbit coupling, in the projected form, by second variation, summed by tetrahedra", "program": "dft", "known_error": "On 20 ferromagnetic metals in our tests, given their measured structures and orders, it had the measured easy direction for 16 and the anisotropy constant within a factor of two for 10, but another order can reverse its sign. r²SCAN has no unique form for spins that can tilt. On 60 random magnets with small cells, in the DFT code but with smearing, older PAW data and coarser k-meshes, the spin–orbit part in its multicollinear form, which we trust less, differed from the projected form's by a median of 21%, and had the other sign for 6. In the projected form, second variation came within 10% of self-consistent runs for 56 of the 58 of those that had both."}, "notes": ["These values belong to the calculated collinear order, which may well not be the real one, and another order would have others.", "The anisotropy is for 0 K, and includes the dipolar energy. We haven't tested the orbital moments against measurements.", "An element's sites are numbered as they come in the structure.", "The remaining notes are on the crystal's structure and ground state.", "r²SCAN can give a metal moments that are too large, or that the real one lacks, and can choose the wrong order."], "caution": "The crystal's structure or ground state is in some doubt; see the notes after the results.", "values": {"anisotropy_constant_MJ_per_m3": -0.48, "anisotropy_energy_meV_per_magnetic_atom": -0.27, "easy_plane_at_right_angles_to": "c", "direction_is_clear_of_the_k_point_error": true, "orbital_moments_μB": {"spins along c": {"Mn": 0.013, "Pd2": 0.024, "Pd3": 0.017, "Pd4": 0.015}, "spins along a": {"Mn": 0.014, "Pd2": 0.021, "Pd3": 0.019, "Pd4": 0.015}}}, "structure": {"cell": {"a": 3.923, "c": 11.737}, "sites": [["Mn", "2g", 0, 0, 0.3345], ["Pd", "1c", 0.5, 0.5, 0], ["Pd", "2e", 0, 0.5, 0.5], ["Pd", "2h", 0.5, 0.5, 0.336], ["Pd", "4i", 0, 0.5, 0.1719], ["Ag", "1a", 0, 0, 0]], "relaxed_in": "r²SCAN", "starting_structure": "a calculated one from the Alexandria database"}, "ground_state": {"method": "r²SCAN", "program": "dft", "energy_above_hull_meV_per_atom": 10, "magnetic_order": "antiferromagnetic", "kind_of_order_is_decided_in_this_method": false}, "notes_on_the_results": {"notes": ["In the calculated order, spins are parallel out to 6.77 Å, and opposed in 1/5 of the Mn–Mn pairs at 7.85 Å and in none at 8.76 Å. The real crystal's pattern can be another.", "Spin–orbit coupling is added to the collinear state by second variation. In r²SCAN the spin moments within atomic spheres are Mn ±4.18, Pd2 ±0.27, Pd3 ±0.25, Pd4 ±0.18 μB.", "The spins lie in the plane at right angles to c. Along c they cost 0.270 meV per magnetic atom more, so K = −0.48 MJ/m³, to within about 0.06 from the k-points and how they are summed.", "In meV per magnetic atom, the energy along a less that along c is made of −0.058 from spin–orbit coupling in second variation with smearing, −0.072 from removing the smearing and −0.140 from the dipolar fields between the atoms (without a sample's shape). Half the change in each element's spin–orbit energy is Mn −0.015, Pd −0.043, Ag +0.005. That splits what two elements cause together equally between them, and would add up to the first part if second order were exact. The shares leave out what removing the smearing adds, so they are at best a rough guide to which element causes the anisotropy.", "Orbital moments are means over a site's atoms, projected on orthogonalised (Löwdin) atomic orbitals, in second variation, and positive where parallel to the atom's spin.", "The dipolar part is summed over the spin density of the run without spin–orbit coupling. It leaves out each atom's field on itself, taking an atom to be all the points that lie nearest to it. With touching spheres as the atoms, it would be −0.141 meV per magnetic atom, in place of −0.140.", "In its projected form, r²SCAN sees the spin density only along the direction that is being tested, so a tilt of the spins away from that direction has no exchange field.", "The finest k-mesh has 2,646 points. The directions' energies are summed on it by tetrahedra, which have no smearing but converge more slowly with the k-mesh. The density, the spin and orbital moments and the elements' shares have a Gaussian smearing of 0.1 eV. The PAW data and the cutoff, of 528 eV, are the defaults of the DFT code.", "The remaining notes are on the crystal's structure and ground state.", "The magnetic order is undecided, since the lowest states are too close to rank with confidence."]}, "run_times": {"this_property": ["r²SCAN single point (24 atoms, 98 k-points, spin-polarised): 49 s on 8 vCPUs (Intel Xeon).", "NumPy and SciPy, dipolar sum over the spin density: 15 s on 8 vCPUs (Intel Xeon).", "r²SCAN single point with force-theorem magnetic anisotropy, continued from the converged state, 3 runs (24 atoms, 98 k-points, spin-polarised): from 4.4 min to 18 min (2,646-point k-mesh for the non-self-consistent bands) on 8 vCPUs (Intel Xeon), summing to 30 min.", "Together these used 4.2 vCPU-hours."]}}